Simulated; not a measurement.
{"fragment": "Si", "formula": "Si", "covered_by": "Si*, 25 in the cell, or 15.8 a nm²", "face": "PtSi(011)", "about": "Part of a network of reactions for the thermal atomic layer deposition of PtSi on itself. The slab was cut from the crystal at rev-vdW-DF2's lattice (a = 5.657, b = 3.626, c = 5.967 Å), and is 8.2 Å thick, with its lowest 50% of atoms held and Si outermost. In rev-vdW-DF2 it had the lowest surface energy of 37 endings of 9 low-index faces that aren't polar, each in its smallest cell, at chemical potentials midway between those of the film's equilibria with its two neighbouring solids. In rev-vdW-DF2's tests of this slab with Cl, CO and an adatom, a finer k-mesh than the energies' moved an energy of adsorption by up to 0.02 eV (1.4%), and more held layers by 0.11 eV (9.7%), where the percentages are of those energies' mean size.", "method": "Plane-wave PAW DFT in our DFT code. rev-vdW-DF2 made the structures and vibrations, from starts that learned potentials proposed, and r²SCAN+rVV10, optB88-vdW and RPBE are single points on those structures. optB88-vdW is close kin to rev-vdW-DF2, so their agreement shows little. RPBE has no dispersion, so it binds large fragments too weakly, to the slab and to each other. A star marks what is adsorbed. Energies are electronic, with no zero-point energy unless they say so. PET-MAD ran with D3 dispersion. The slab is Pt48Si48, with its lowest 48 atoms held, in a cell of 1.58 nm² by 25 Å, with a dipole correction. Its k-mesh is 2×2 shifted for structures and 2×2 shifted for energies, which are extrapolated from a Gaussian smearing of 0.2 eV. Each energy had a search for lower electronic states. rev-vdW-DF2's also tested for a magnet, and the other methods have spin only where it found one. In a bond or a structure the slab's atoms are marked (s) and the layer's (l), and z is from the slab's highest atom under the layer alone. Atoms count as bonded within 1.22 times the sum of their covalent radii plus 0.1 Å, and hollows of different stacking aren't told apart. Wavenumbers are with the slab held still, so by the reduced mass the stretch of a bond to one of its atoms is too low, by up to about half where that atom is much the lighter. The layer is held still too, so the stretch of a heavy atom's bond to one of its light atoms can be several times too low. The layer serves as the surface. Its atoms stay near their places in the lowest arrangement found in which all touch the slab, and none of the slab's moves by over about 1.8 Å. Each energy is taken against that layer alone. Whatever the equation names is added to the whole layer. Whether such a layer would form, or last at a process's temperature, isn't tested here.", "the_layer_alone_in_rev-vdW-DF2": {"copies_by_their_bonds": {"Si to 1 Pt and 1 Si": 13, "Si to 1 Si": 7, "Si to 1 Pt and 2 Si": 2, "Si to 2 Pt and 1 Si": 2, "no bond to the slab": 1}, "contacts_of_bonding_length_between_copies": {"Si–Si": 39}, "it_rebuilds_the_face": "It moves atoms of the slab by up to about 0.8 Å."}, "known_errors": ["Against 9 binding energies of H, O and small molecules on Ru, Rh and Ir, derived from measurements, the mean absolute error was 0.33 eV (29% of the mean size) in rev-vdW-DF2, 0.49 (43%) in r²SCAN+rVV10, 0.33 (29%) in optB88-vdW and 0.29 (25%) in RPBE. In rev-vdW-DF2, all of them were too strong. RPBE's error is mostly that of NH₃ and two alkanes, which it binds too weakly or not at all. In rev-vdW-DF2, 7 differences between them of over 0.2 eV (0.61 on average) were 25% off, and 100% had the right sign. So rev-vdW-DF2 missed our pass mark (0.2 eV and 25%, with differences under 50% off and 85% right in sign). Trends between faces are barely tested. No measured case had a halogen, a precursor or a large ligand, or was on Mo or a compound.", "No measured case had B, Si, P, a bare cluster or a C–C scission, and the error in an energy of formation grows with each atom.", "That check is of clean faces. Among spectators only two values were checked, water's binding among O on Ru and CO's barrier to burning among O on Rh (with 0.44 of a layer, against the measured 0.5), and the mean absolute error was 0.18 eV (20% of the mean size) in rev-vdW-DF2, 0.33 (37%) in r²SCAN+rVV10, 0.18 (21%) in optB88-vdW and 0.27 (30%) in RPBE. These are too few for a pass.", "A lower arrangement may exist. A fragment that is no step's reactant has seldom had such a start.", "Of 161 random states and tops on covered faces, a search twice as long from another seed found one lower by over 0.1 eV for 29 (18%), by 1.12 eV at most, and only a higher one for 25. It found one for 1 of the 2 that had none.", "In 14 random cases with no spin in the narrower cells, VASP's r²SCAN+rVV10 gave the saddles' heights over their two ends within 0.008 eV of this program's on average (1.0% of their mean size), and 0.04 eV at worst."], "search": "The learned potential PET-MAD relaxed 32 starts. Another learned potential relaxed the lowest again, with more starts. DFT relaxed 2 of the proposed structures.", "reaction": "SiH4(g) → Si* + 2 H2(g)", "its_energy_eV": {"covered": {"rev-vdW-DF2": 0.16, "r²SCAN+rVV10": 0.19, "optB88-vdW": 0.23, "RPBE": 0.37, "range": "0.21 eV, 88% of their mean size (0.07 eV without RPBE)", "signs": "agree"}, "clean": {"rev-vdW-DF2": 0.04, "r²SCAN+rVV10": 0.05, "optB88-vdW": 0.16, "RPBE": 0.24}}, "rise_from_the_clean_face_eV": {"rev-vdW-DF2": 0.12, "r²SCAN+rVV10": 0.14, "optB88-vdW": 0.07, "RPBE": 0.13, "range": "0.07 eV, 61% of their mean size (0.07 eV without RPBE)", "signs": "agree"}, "in_rev-vdW-DF2": {"bonded": "Si to 3 Si", "bonded_on_the_clean_face": "Si to 1 Pt and 2 Si", "bonds_to_the_slab_Å": {"Si1–Si(l)": [2.4, 2.42, 2.43]}, "bader_charge_e": 0.23, "work_function_eV": {"the_layer_alone": 4.58, "with_it": 4.56}, "wavenumbers_cm-1": "207 240 299", "structure_Å": "Si1 0.00 0.00 3.45; Si(l) 0.05 -1.35 1.47; Si(l) -2.00 0.11 2.10; Si(l) 0.94 1.67 1.97"}, "run_times": ["a search for a fragment's layers with the learned potential PET-MAD (124 atoms): 2,722 s on 16 vCPUs (AMD EPYC).", "anneals by molecular dynamics, and relaxations with a learned potential, and not DFT (121 atoms): 119 s on one shared H100.", "relaxations with a learned potential, and not DFT, 2 runs (121 to 122 atoms): 1 to 5 s each on one shared H100.", "rev-vdW-DF2 relaxation of a slab in our DFT code, 7 runs (121 to 122 atoms): 85 to 201 s each on 16 vCPUs (AMD EPYC, Intel Xeon).", "rev-vdW-DF2 single point on a slab in our DFT code, with a search for lower electronic states, 4 runs (121 to 122 atoms): 32 to 858 s each on 16 vCPUs (AMD EPYC, Intel Xeon).", "a search for a fragment's poses with the learned potential PET-MAD (122 atoms): 122 s on 16 vCPUs (Intel Xeon).", "r²SCAN+rVV10 single point on a slab in our DFT code, with a search for lower electronic states, 2 runs (121 to 122 atoms): 206 to 257 s each on 16 vCPUs (AMD EPYC, Intel Xeon).", "optB88-vdW single point on a slab in our DFT code, with a search for lower electronic states, 2 runs (121 to 122 atoms): 34 to 61 s each on 16 vCPUs (AMD EPYC).", "RPBE single point on a slab in our DFT code, with a search for lower electronic states, 2 runs (121 to 122 atoms): 42 to 69 s each on 16 vCPUs (AMD EPYC, Intel Xeon).", "rev-vdW-DF2 force constants of an adsorbate by finite differences in our DFT code (122 atoms): 103 s on 16 vCPUs (AMD EPYC)."]}